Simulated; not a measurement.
{"formula": "TaVCoPt", "space_group": "Pmmm", "property": "magnetic ground state among collinear orders", "method": {"name": "r²SCAN", "program": "dft", "known_error": "On metals of V to Ni other than oxides and halides in our tests, it told rightly whether a magnet has a net moment or is an antiferromagnet in 82 of 96, made strong magnets' net moments 14% too large on average, and gave moments to 13 of 22 that have no magnetic order. Its competing phases and elements may have used any of our builds. Put on one zero, their energies agreed within 0.13 meV per atom in nine of ten, but about one magnetic run in fifty ended in another state."}, "notes": ["The moments are spins alone, and a site's is that within a sphere whose radius is about 0.4 of its atom's shortest bond.", "The values with spin–orbit coupling rest on a further run, with no atom moved and the spins started along c. All the others leave it out.", "r²SCAN puts the magnetic metals Cr, Fe and Co too low in energy beside many of their compounds, so one that has been made can seem unstable, most of all where that element is among its competing phases.", "Plain r²SCAN's moments in the antiferromagnetic metals that we tested were about right where the measured ones are large, but 1 to 2 μB too high where those are about 2 μB or less. Plain r²SCAN also gives moments, small or large, to many metals that have no magnetic order."], "caution": "Some of these results are doubtful; see the notes after them.", "structure": {"cell": {"a": 3.801, "b": 3.82, "c": 3.908}, "sites": [["Ta", "1a", 0, 0, 0], ["V", "1d", 0.5, 0, 0.5], ["Co", "1f", 0.5, 0.5, 0], ["Pt", "1g", 0, 0.5, 0.5]], "relaxed_in": "r²SCAN", "starting_structure": "a calculated one from the Alexandria database"}, "values": {"magnetic_order": "antiferromagnetic", "kind_of_order_is_decided_in_this_method": true, "net_moment_μB_per_formula_unit": 0.0, "site_moments_μB": {"V": [1.1, -1.1], "Co": [1.21, -1.21], "Pt": [0.06, -0.06]}, "with_spin_orbit": {"sizes_of_spin_moments_μB": {"V": 1.11, "Co": 1.22}}, "without_it_on_the_same_k_points": {"sizes_of_spin_moments_μB": {"V": 1.11, "Co": 1.21}}, "list_of_orders": [{"order": "the ground state's order (spins opposed in half of the Co–V pairs at 2.73 Å, none of the V–V pairs at 3.80 Å, all at 3.82 Å and none of the Co–Co pairs at 3.91 Å)", "energy_meV_per_magnetic_atom": -66}, {"order": "spins opposed in half of the Co–V pairs at 2.73 Å, none of the V–V pairs at 3.80 Å, all at 3.82 Å and all of the Co–Co pairs at 3.91 Å", "energy_meV_per_magnetic_atom": -63}, {"order": "spins opposed in none of the Co–V pairs at 2.73 Å, all of the V–V pairs at 3.80 Å, none at 3.82 Å and none of the Co–Co pairs at 3.91 Å", "energy_meV_per_magnetic_atom": -36}, {"order": "Co opposed to V (spins opposed in all of the Co–V pairs at 2.73 Å, none of the V–V pairs at 3.80 Å, none at 3.82 Å and none of the Co–Co pairs at 3.91 Å) (0.5 μB on V)", "energy_meV_per_magnetic_atom": -5.0}, {"order": "parallel spins (0.1 μB on V)", "energy_meV_per_magnetic_atom": 0}]}, "ground_state": {"method": "r²SCAN", "program": "dft", "energy_above_hull_meV_per_atom": 67}, "notes_on_the_results": {"notes": ["By their coarse meshes of k-points, the list's energies can be several meV off.", "Spins are opposed in half of the Co–V pairs at 2.73 Å and in none of the Co–Co pairs at 3.80 Å.", "This is the lowest state found from 20 collinear starts. The list's distances and energies, per V or Co atom, are from rougher runs with fewer k-points, on one structure close to the final one. With the two compared states relaxed and with the full k-points, this state lies 57 meV per V or Co atom below the state without moments. Some spins of a parallel start turned over by themselves, so there is no relaxed parallel state to compare with. The list leaves out further states, from −9.5 up.", "In its magnetic order, a distortion shifts atoms by up to 0.04 Å, which is averaged out in the structure that is given."]}}